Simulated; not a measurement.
{"formula": "K3Ho(PO4)2", "space_group": "P2_1/m", "property": "phonon spectrum", "method": {"name": "harmonic phonons by finite displacements in r²SCAN", "program": "Our DFT code for the forces and phonopy 4.13 for the interpolation, with our own scripts for the force constants and sums", "known_error": "In our tests of r²SCAN on insulators without moments, the highest optical frequency at Γ, without any longitudinal shift, was typically 1.3% from the measured one (91 crystals) and the entropy at 298 K 1.2% (62), with nine in ten within about 6 and 4%, but one soft polar mode was 30% too low."}, "notes": ["The force constants are from frozen waves at 8 distinct wavevectors, on a superlattice that is at least 11 Å across.", "The LO–TO splitting is from Born charges and ε∞ found by perturbation theory in our DFT code with r²SCAN.", "The optical frequencies at Γ are without the shift of the longitudinal modes.", "The sums over the modes are given whether or not the crystal survives to each temperature, and leave out anharmonicity and thermal expansion.", "The sums also lack the part of the 4f electrons that are held in the core.", "An instability between the calculated wavevectors could be missed, as could a weak one to a uniform strain.", "The Debye temperature is that of a Debye spectrum with the same mean frequency, and can lie far from the usual one, which rests on the sound waves.", "The dispersion's lines are in the reciprocal axes of the conventional cell, and run from Γ up to the wave that doubles the primitive cell. A point with * is interpolated, which is least sure for the lowest branches, and can make a real mode imaginary. At ζ = 0 the longitudinal modes have their shift for that direction.", "Wavevectors q are in the reciprocal axes of the conventional cell.", "Our tests of these vibrations against measurement had no crystal with a partly filled 4f shell in the core.", "The remaining notes are on the crystal's structure and ground state.", "Ho is calculated as trivalent, with its 4f electrons held in the core, so their moment and levels are left out. Its PAW file is pslibrary's, regenerated with an added f projector that was set by agreement with VASP.", "The gap in r²SCAN is usually too narrow, but the 4f levels that are left out, above all Pr's and Tb's, can really lie inside a wide gap, and make the real one narrower still."], "structure": {"cell": {"a": 7.363, "b": 5.608, "c": 9.327, "beta": 90.79}, "sites": [["K", "2e", 0.0041, 0.25, 0.1909], ["K", "2e", 0.2975, 0.25, 0.9192], ["K", "2e", 0.8652, 0.25, 0.5884], ["Ho", "2e", 0.5066, 0.25, 0.2888], ["P", "2e", 0.316, 0.25, 0.5729], ["P", "2e", 0.728, 0.25, 0.9096], ["O", "2e", 0.2171, 0.25, 0.4253], ["O", "2e", 0.5193, 0.25, 0.5391], ["O", "2e", 0.6697, 0.25, 0.0682], ["O", "2e", 0.9344, 0.25, 0.8971], ["O", "4f", 0.2646, 0.0257, 0.66], ["O", "4f", 0.3505, 0.5256, 0.166]], "relaxed_in": "r²SCAN", "starting_structure": "a calculated one from the Materials Project"}, "values": {"has_imaginary_modes": false, "highest_frequency_cm-1": 1133, "optical_frequencies_at_gamma_cm-1": [64, 76, 88, 94, 98, 102, 103, 111, 113, 114, 116, 121, 124, 127, 129, 132, 142, 142, 154, 154, 154, 156, 164, 173, 180, 184, 184, 187, 188, 194, 195, 195, 198, 199, 200, 216, 218, 222, 231, 233, 238, 248, 250, 256, 261, 390, 400, 408, 413, 414, 424, 451, 465, 533, 541, 555, 558, 567, 568, 576, 579, 585, 585, 600, 611, 933, 937, 966, 972, 982, 983, 997, 997, 998, 1010, 1030, 1057, 1067, 1072, 1102, 1112], "highest_longitudinal_frequency_at_gamma_cm-1": 1133, "frequencies_at_zone_boundary_cm-1": {"q = (1/2, 0, 0)": [39, 50, 70, 77, 81, 85, 86, 93, 93, 100, 109, 115, 117, 123, 127, 132, 133, 136, 139, 145, 145, 150, 156, 160, 161, 165, 166, 175, 176, 180, 185, 189, 194, 195, 196, 197, 205, 207, 216, 222, 223, 238, 242, 244, 250, 256, 259, 264, 391, 403, 405, 413, 421, 421, 446, 469, 535, 547, 550, 557, 565, 569, 573, 582, 582, 589, 607, 613, 934, 937, 968, 973, 982, 983, 997, 997, 998, 1010, 1035, 1073, 1076, 1080, 1119, 1127], "q = (0, 0, 1/2)": [41, 49, 52, 52, 81, 92, 95, 100, 103, 105, 110, 116, 118, 118, 121, 124, 126, 127, 131, 142, 144, 155, 156, 158, 159, 165, 167, 178, 178, 181, 182, 187, 194, 195, 196, 199, 201, 207, 214, 217, 224, 229, 230, 252, 254, 257, 282, 285, 390, 400, 409, 415, 417, 422, 451, 465, 533, 540, 556, 558, 568, 572, 578, 580, 584, 589, 607, 612, 933, 938, 967, 972, 982, 983, 997, 998, 1000, 1028, 1054, 1060, 1077, 1099, 1111, 1113], "q = (1/2, 0, 1/2)": [57, 63, 64, 74, 79, 82, 88, 96, 96, 100, 114, 118, 121, 127, 130, 130, 135, 136, 139, 144, 146, 149, 151, 163, 163, 167, 171, 173, 176, 177, 185, 190, 195, 196, 199, 200, 201, 202, 210, 215, 225, 229, 238, 251, 254, 254, 255, 272, 392, 402, 408, 415, 419, 423, 446, 469, 535, 545, 550, 557, 563, 565, 578, 582, 582, 595, 605, 611, 933, 937, 968, 972, 982, 983, 995, 997, 998, 1032, 1041, 1062, 1079, 1080, 1112, 1127], "q = (0, 1/2, 0)": [68, 68, 78, 78, 91, 91, 106, 106, 112, 112, 114, 114, 120, 120, 130, 130, 135, 135, 145, 145, 158, 158, 159, 159, 165, 165, 178, 178, 180, 180, 186, 186, 191, 191, 204, 204, 208, 208, 214, 214, 227, 227, 237, 237, 248, 248, 273, 273, 398, 398, 417, 417, 419, 419, 456, 456, 546, 546, 551, 551, 566, 566, 578, 578, 592, 592, 605, 605, 933, 933, 968, 968, 991, 991, 1002, 1002, 1023, 1023, 1057, 1057, 1077, 1077, 1109, 1109], "q = (0, 1/2, 1/2)": [72, 72, 80, 80, 93, 93, 98, 98, 108, 108, 113, 113, 121, 121, 127, 127, 135, 135, 139, 139, 153, 153, 159, 159, 163, 163, 179, 179, 184, 184, 188, 188, 191, 191, 198, 198, 211, 211, 219, 219, 222, 222, 242, 242, 253, 253, 274, 274, 399, 399, 414, 414, 421, 421, 455, 455, 546, 546, 549, 549, 565, 565, 580, 580, 595, 595, 604, 604, 933, 933, 967, 967, 989, 989, 1002, 1002, 1023, 1023, 1053, 1053, 1079, 1079, 1111, 1111], "q = (1/2, 1/2, 1/2)": [77, 77, 90, 90, 94, 94, 99, 99, 114, 114, 116, 116, 126, 126, 135, 135, 140, 140, 144, 144, 150, 150, 158, 158, 166, 166, 170, 170, 181, 181, 183, 183, 188, 188, 201, 201, 210, 210, 214, 214, 224, 224, 239, 239, 248, 248, 276, 276, 405, 405, 413, 413, 423, 423, 453, 453, 544, 544, 549, 549, 561, 561, 581, 581, 594, 594, 601, 601, 932, 932, 966, 966, 990, 990, 998, 998, 1034, 1034, 1052, 1052, 1076, 1076, 1108, 1108], "q = (1/2, 1/2, 0)": [79, 79, 85, 85, 95, 95, 106, 106, 112, 112, 119, 119, 130, 130, 137, 137, 143, 143, 144, 144, 152, 152, 159, 159, 171, 171, 173, 173, 178, 178, 184, 184, 185, 185, 197, 197, 212, 212, 217, 217, 224, 224, 232, 232, 246, 246, 274, 274, 405, 405, 413, 413, 423, 423, 454, 454, 544, 544, 549, 549, 562, 562, 579, 579, 592, 592, 604, 604, 933, 933, 967, 967, 992, 992, 998, 998, 1032, 1032, 1054, 1054, 1082, 1082, 1102, 1102]}, "dispersion_cm-1": {"(ζ, 0, 0)": {"ζ = 0": [0, 0, 0, 64, 76, 88, 94, 97, 102, 103, 111, 113, 114, 116, 121, 124, 127, 129, 133, 142, 142, 154, 155, 156, 164, 165, 173, 182, 184, 187, 188, 189, 195, 195, 198, 199, 200, 202, 218, 222, 231, 233, 238, 244, 250, 256, 261, 276, 390, 400, 408, 413, 414, 424, 451, 465, 533, 547, 555, 558, 568, 568, 576, 579, 585, 588, 611, 612, 934, 937, 967, 972, 982, 983, 997, 997, 998, 1012, 1030, 1065, 1067, 1102, 1109, 1133], "ζ = 1/4*": [26, 32, 51, 66, 81, 86, 90, 94, 101, 104, 107, 115, 116, 116, 125, 126, 130, 133, 136, 141, 150, 151, 153, 158, 160, 169, 170, 174, 182, 185, 187, 188, 195, 195, 195, 198, 203, 205, 217, 224, 226, 234, 238, 246, 250, 256, 261, 270, 390, 401, 406, 413, 418, 423, 449, 468, 534, 547, 552, 558, 567, 569, 574, 580, 584, 589, 609, 613, 934, 937, 968, 972, 982, 983, 997, 997, 998, 1011, 1032, 1069, 1071, 1091, 1114, 1131], "ζ = 1/2": [39, 50, 70, 77, 81, 85, 86, 93, 93, 100, 109, 115, 117, 123, 127, 132, 133, 136, 139, 145, 145, 150, 156, 160, 161, 165, 166, 175, 176, 180, 185, 189, 194, 195, 196, 197, 205, 207, 216, 222, 223, 238, 242, 244, 250, 256, 259, 264, 391, 403, 405, 413, 421, 421, 446, 469, 535, 547, 550, 557, 565, 569, 573, 582, 582, 589, 607, 613, 934, 937, 968, 973, 982, 983, 997, 997, 998, 1010, 1035, 1073, 1076, 1080, 1119, 1127]}, "(0, ζ, 0)": {"ζ = 0": [0, 0, 0, 70, 76, 88, 94, 102, 103, 104, 111, 113, 116, 118, 124, 125, 127, 129, 132, 142, 142, 154, 154, 155, 156, 164, 173, 180, 184, 184, 188, 189, 195, 195, 198, 199, 200, 217, 218, 222, 227, 231, 233, 242, 248, 256, 261, 296, 391, 402, 408, 413, 414, 424, 451, 465, 541, 541, 555, 558, 567, 568, 576, 585, 585, 585, 599, 611, 933, 937, 966, 972, 983, 991, 997, 998, 1010, 1030, 1057, 1067, 1072, 1096, 1102, 1112], "ζ = 1/4*": [39, 43, 71, 75, 91, 92, 101, 103, 105, 106, 112, 114, 121, 122, 126, 126, 131, 136, 139, 144, 149, 151, 153, 157, 158, 165, 171, 176, 182, 184, 189, 190, 191, 195, 202, 204, 204, 213, 214, 218, 222, 232, 236, 238, 242, 258, 266, 286, 395, 403, 409, 413, 418, 424, 451, 462, 541, 544, 552, 556, 566, 567, 575, 581, 590, 590, 601, 609, 932, 935, 966, 970, 989, 994, 997, 1000, 1016, 1028, 1057, 1063, 1072, 1088, 1107, 1108], "ζ = 1/2": [68, 68, 78, 78, 91, 91, 106, 106, 112, 112, 114, 114, 120, 120, 130, 130, 135, 135, 145, 145, 158, 158, 159, 159, 165, 165, 178, 178, 180, 180, 186, 186, 191, 191, 204, 204, 208, 208, 214, 214, 227, 227, 237, 237, 248, 248, 273, 273, 398, 398, 417, 417, 419, 419, 456, 456, 546, 546, 551, 551, 566, 566, 578, 578, 592, 592, 605, 605, 933, 933, 968, 968, 991, 991, 1002, 1002, 1023, 1023, 1057, 1057, 1077, 1077, 1109, 1109]}, "(0, 0, ζ)": {"ζ = 0": [0, 0, 0, 64, 76, 88, 94, 97, 102, 103, 111, 113, 114, 116, 121, 124, 127, 129, 133, 142, 146, 154, 155, 156, 164, 167, 173, 180, 184, 184, 187, 188, 195, 195, 196, 198, 200, 201, 218, 222, 226, 233, 238, 248, 250, 256, 261, 300, 390, 400, 409, 413, 414, 424, 451, 465, 533, 541, 555, 558, 568, 576, 577, 579, 585, 588, 607, 611, 934, 937, 967, 972, 982, 983, 997, 997, 998, 1030, 1052, 1067, 1072, 1102, 1111, 1113], "ζ = 1/4*": [25, 26, 54, 60, 71, 85, 93, 99, 103, 104, 111, 116, 117, 117, 122, 125, 127, 128, 132, 142, 145, 154, 155, 157, 162, 167, 173, 175, 181, 182, 185, 187, 194, 194, 195, 199, 201, 205, 215, 220, 225, 230, 234, 251, 255, 256, 268, 296, 390, 400, 409, 414, 415, 424, 451, 465, 533, 541, 555, 558, 568, 574, 577, 580, 585, 589, 607, 611, 933, 937, 967, 972, 982, 983, 997, 998, 998, 1029, 1053, 1063, 1075, 1100, 1111, 1113], "ζ = 1/2": [41, 49, 52, 52, 81, 92, 95, 100, 103, 105, 110, 116, 118, 118, 121, 124, 126, 127, 131, 142, 144, 155, 156, 158, 159, 165, 167, 178, 178, 181, 182, 187, 194, 195, 196, 199, 201, 207, 214, 217, 224, 229, 230, 252, 254, 257, 282, 285, 390, 400, 409, 415, 417, 422, 451, 465, 533, 540, 556, 558, 568, 572, 578, 580, 584, 589, 607, 612, 933, 938, 967, 972, 982, 983, 997, 998, 1000, 1028, 1054, 1060, 1077, 1099, 1111, 1113]}}, "density_of_states": {"bin_width_cm-1": 100, "percent_of_modes": [9, 33, 15, 1, 9, 12, 2, 0, 0, 9, 7, 2]}, "mean_frequency_cm-1": 409, "mean_frequency_by_element_cm-1": {"K": 144, "Ho": 129, "P": 645, "O": 484}, "debye_temperature_of_the_mean_frequency_K": 784, "widest_gap_cm-1": 316, "branch_groups": [{"branches": 48, "range_cm-1": [0, 303], "kinetic_energy_percent": {"O": 42, "K": 37, "Ho": 12}}, {"branches": 6, "range_cm-1": [390, 425], "kinetic_energy_percent": {"O": 99}}, {"branches": 2, "range_cm-1": [446, 469], "kinetic_energy_percent": {"O": 97}}, {"branches": 12, "range_cm-1": [533, 615], "kinetic_energy_percent": {"O": 75, "P": 24}}, {"branches": 2, "range_cm-1": [931, 938], "kinetic_energy_percent": {"O": 98}}, {"branches": 2, "range_cm-1": [966, 973], "kinetic_energy_percent": {"O": 95}}, {"branches": 12, "range_cm-1": [982, 1133], "kinetic_energy_percent": {"O": 58, "P": 42}}], "zero_point_energy_meV_per_atom": 76.0, "vibrational_free_energy_meV_per_atom": {"50 K": 76, "100 K": 74, "200 K": 63, "298 K": 44, "600 K": -47, "1000 K": -220}, "vibrational_entropy_J_per_K_mol_atoms": {"50 K": 1.7, "100 K": 6.3, "200 K": 14.8, "298 K": 21.4, "600 K": 35.5, "1000 K": 47.4}, "isochoric_heat_capacity_J_per_K_mol_atoms": {"50 K": 3.9, "100 K": 9.5, "200 K": 15.0, "298 K": 18.0, "600 K": 22.2, "1000 K": 23.8}, "isochoric_specific_heat_at_298_K_J_per_g_K": 0.534, "mean_on_site_force_constant_N_per_m": {"K": 53, "Ho": 220, "P": 1015, "O": 319}, "rms_displacement_along_one_axis_at_298_K_Å": {"K": 0.112, "Ho": 0.076, "P": 0.073, "O": 0.104}, "rms_displacement_along_one_axis_at_0_K_Å": {"K": 0.058, "Ho": 0.032, "P": 0.04, "O": 0.061}, "rms_displacement_by_axis_at_298_K_Å": {"K": {"a": 0.109, "b": 0.122, "c": 0.106}, "Ho": {"a": 0.078, "b": 0.075, "c": 0.074}, "P": {"a": 0.077, "b": 0.074, "c": 0.07}, "O": {"a": 0.107, "b": 0.107, "c": 0.096}}}, "ground_state": {"method": "r²SCAN", "program": "our DFT code", "energy_above_hull_meV_per_atom": 0, "magnetic_order_without_4f_moments": "none"}, "notes_on_the_results": {"notes": ["The zone's boundary is listed only where a wave doubles the cell. The softest mode there has 48% of its kinetic energy on Ho, 27% on O, 13% on K and 12% on P, and moves the atoms mostly along b."]}, "run_times": {"this_property": ["Our DFT code, r²SCAN single point (28 atoms, 32 k-points): 27 s on 4 vCPUs (AMD EPYC).", "Our DFT code, r²SCAN single point, 214 runs: from 7 s (28 atoms, 32 k-points) to 34 s (56 atoms, 16 k-points) on 16 vCPUs (AMD EPYC), summing to 68 min.", "Our DFT code, r²SCAN DFPT permittivity and Born charges with their ground state (28 atoms, 24 k-points): 2.6 min on 16 vCPUs (AMD EPYC).", "phonopy, phonon spectrum and thermal properties from given force constants (28 atoms): 8 s on 4 vCPUs (AMD EPYC).", "phonopy, phonon density of states from given force constants (28 atoms): 4 s on 4 vCPUs (AMD EPYC).", "phonopy, phonon dispersion from given force constants (28 atoms): 2 s on 4 vCPUs (AMD EPYC).", "Together these used 19 vCPU-hours."]}}